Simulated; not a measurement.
{"material": "TiRe on AlGaN₂(000-1)", "family": "contacts to nitride semiconductors", "design": {"semiconductor": "AlGaN2", "face": "(000-1)", "contact": "TiRe"}, "name": "TiRe on AlGaN₂(000-1)", "semiconductor": "AlGaN2", "semiconductor_face": "(000-1)", "contact": "TiRe", "contact_structure": "relaxed from COD 1523516", "contact_space_group": "Pm-3m", "spin": "none, so any magnetic order is left out", "terminating_element": null, "segregated_element": null, "method": "Periodic cells of alternating semiconductor and contact, each with two interfaces and its own orientation of the contact, which takes the strain. The learned potential PET-MAD chose each cell's endings and arrangement. Our DFT code then relaxed all but the semiconductor's middle in r²SCAN (PAW, 480 eV). A barrier joins r²SCAN's Fermi level to the bulk's HSE06 band edges through the electrostatic potential in that middle, with spin–orbit coupling in the valence edge. It is the named face's, and the interface energy is the mean of that face's and the opposite one's. The interface energy is against the bulk semiconductor and the strained contact, whose strain energy is the learned potential's, at the chemical potentials given, which are in the middle of any range that is left free, and against the pure element for any added atoms. That with no reservoir has each cell at the potentials that favour it least, of those that the two crystals allow with the difference between the two mixed elements held as given. A relaxation has settled once its forces are under 0.12 eV/Å and the next step promises under 0.03 eV, or once they are under 0.35 eV/Å and two steps have gained under 0.03 eV.", "check_against_measurements": {"summary": "This method failed its comparison with measurements on such contacts. Against published electron barriers of 13 contacts on GaN and AlN, it was 1.16 eV off (root mean square), though studies of n-type and p-type layers differ by more than that among themselves. Within one study, the difference between two contacts was 1.00 eV off, which is worse than the 0.42 eV of predicting none. AlGaN₂, BN, most compounds and interface energies are unchecked. That comparison came before the search was made to favour stoichiometric faces, and a rerun of most of its cases was still worse than predicting none. The calculated gaps of GaN and AlN are 3.15 and 5.61 eV, against a measured 3.43 (Liu et al., MRS Proceedings) and 6.02 (Physical Review B 82, 075208, 2010). So these values are this method's, and aren't known to be a real contact's.", "properties": {}}, "notes": ["across this face the ordered alloy is a stack of pure planes, and each face is tried with only three of its four endings, so which parent compound's layer the contact meets, and a surplus of up to a plane, needn't be a preference", "on this polar face the barrier is rough, as the potential's slope in the semiconductor's middle is followed in a straight line to the face", "every interface is clean and at 0 K; the search lets the outer 3 to 4 Å of each crystal mix, which for a reactive metal can take up most or all of the contact, as that may be only 11 Å thick", "the search is short and can miss the lowest arrangement, and the barriers have no image lowering or band bending", "the k-mesh is shifted to leave out the zone's centre, so states at a band's very edge aren't sampled; a negative barrier means that the Fermi level lies in the band, and its size is rough", "VASP supplied the band edges' small steps from the k-mesh to the true extrema, and the spin–orbit shift", "the two mixed elements' chemical potentials differ as the energies of formation of AlN and GaN do, or as nearly as the contact allows", "in choosing the cells, any more or less N than a stoichiometric face has was priced at whichever end of the semiconductor's range of chemical potentials favours it least", "AlGaN₂ is an ordered crystal, which stands for the alloy with equal parts", "the search could add or remove outer atoms, so the element that meets the contact needn't be the one that usually ends this face"], "caution": "Some of these results are doubtful; see the notes after them.", "electron_barrier_eV": 1.53, "hole_barrier_eV": 2.65, "hse06_band_gap_eV": 4.18, "interface_energy_J_per_m2": 1.03, "interface_energy_with_no_reservoir_J_per_m2": 2.03, "values_are": "means over the cells", "cells_without_a_result": 0, "barrier_standard_error_eV": 0.19, "barrier_standard_error_is": "from the 0.27 eV by which such a contact's cells usually scatter", "chemical_potentials_against_the_elements_eV": {"Al": -2.6, "Ga": -0.65, "N": -0.65, "Ti": -0.44, "Re": -0.44}, "cells": [{"contact_face": "(111)", "contact_strains_percent": [-5.2, -5.2], "area_angstrom2": 60.0, "formula": "Al27Ga29N63Re24Ti30", "electron_barrier_eV": 1.39, "hole_barrier_eV": 2.8, "interface_energy_J_per_m2": 0.88, "rough_electron_barrier_at_the_opposite_face_eV": 1.5, "k_mesh": [4, 4, 1], "largest_force_eV_per_angstrom": 0.154, "relaxation_settled": true, "thickest_mixed_layer_angstrom": 1.9, "contact_atoms": 54, "contact_atoms_over_3.6_angstrom_from_the_semiconductors": 32, "structure_from_the_learned_potential": {"lattice_angstrom": [[6.291, 5.448, 0.0], [-7.864, 2.724, 0.0], [-2.399, 1.314, 34.757]], "species": ["Re", "Re", "Re", "Re", "Ti", "Ti", "Ti", "Ti", "Re", "Re", "Re", "Re", "Ti", "Ti", "Ti", "N", "N", "Ti", "N", "N", "N", "N", "Ti", "N", "Ti", "Ga", "Ga", "Ga", "N", "N", "N", "N", "N", "Ga", "N", "N", "Ga", "Ga", "Ga", "Al", "Al", "Al", "Al", "Al", "Al", "Al", "N", "N", "N", "N", "N", "N", "N", "Ga", "Ga", "Ga", "Ga", "Ga", "Ga", "Ga", "N", "N", "N", "N", "N", "N", "N", "Al", "Al", "Al", "Al", "Al", "Al", "Al", "N", "N", "N", "N", "N", "N", "N", "Ga", "Ga", "Ga", "Ga", "Ga", "Ga", "Ga", "N", "N", "N", "N", "N", "N", "N", "Al", "Al", "Al", "Al", "Al", "Al", "Al", "N", "N", "N", "N", "N", "N", "N", "Ga", "Ga", "Ga", "Ga", "Ga", "Ga", "Ga", "N", "N", "N", "N", "N", "N", "N", "Al", "Al", "Al", "Al", "Al", "Al", "N", "Ti", "N", "N", "N", "N", "N", "N", "Ga", "Ti", "Ti", "Ti", "Re", "Re", "Re", "Re", "Ti", "Ti", "Ti", "Ti", "Re", "Re", "Re", "Re", "Ti", "Ti", "Ti", "Ti", "Re", "Re", "Re", "Re", "Ti", "Ti", "Ti", "Ti", "Re", "Re", "Re", "Re", "Ti", "Ti", "Ti", "Ti"], "cartesian_positions_angstrom": [[0.019, 4.628, -13.957], [-3.92, 5.967, -13.947], [-7.037, 3.228, -13.857], [-3.088, 1.939, -13.897], [4.756, 5.58, -13.159], [1.533, 2.773, -13.012], [0.937, 6.851, -12.93], [-2.341, 4.169, -12.984], [-1.692, 6.441, -12.141], [-4.79, 3.759, -11.782], [2.985, 4.406, -11.706], [-0.748, 2.442, -11.858], [0.037, 4.84, -11.194], [-3.036, 1.836, -11.02], [-0.023, 0.301, -10.709], [-3.51, 3.405, -9.946], [1.772, 5.878, -11.086], [-3.068, 5.295, -10.285], [-1.159, 6.35, -10.01], [-1.552, 1.121, -10.0], [-6.16, 3.575, -9.916], [3.364, 3.747, -9.763], [1.686, 2.768, -10.119], [-0.084, 3.458, -9.906], [0.716, 7.162, -10.087], [-1.576, 0.956, -8.035], [3.205, 3.72, -7.841], [-0.095, 3.63, -7.955], [-3.102, 5.418, -7.368], [1.571, 2.754, -7.371], [-0.008, 5.408, -7.246], [-4.737, 2.715, -7.195], [-0.014, 0.007, -7.339], [-3.213, 3.553, -7.963], [3.205, 5.498, -7.231], [-1.623, 2.722, -7.285], [-1.504, 6.354, -7.95], [-6.262, 3.621, -7.85], [1.601, 6.31, -7.868], [-4.72, 2.722, -5.32], [-3.127, 5.433, -5.402], [-1.581, 2.719, -5.379], [-0.003, 5.438, -5.352], [-0.011, 0.002, -5.392], [1.569, 2.733, -5.397], [3.166, 5.462, -5.343], [-6.305, 3.642, -4.838], [3.154, 3.621, -4.858], [-3.142, 3.635, -4.815], [-1.577, 6.359, -4.837], [-1.561, 0.913, -4.81], [-0.0, 3.62, -4.828], [1.573, 6.346, -4.806], [-6.291, 3.632, -2.846], [3.145, 3.632, -2.846], [-3.145, 3.632, -2.846], [-1.573, 6.356, -2.846], [-1.573, 0.908, -2.846], [0.0, 3.632, -2.846], [1.573, 6.356, -2.846], [-4.718, 2.724, -2.178], [-3.145, 5.448, -2.178], [-1.573, 2.724, -2.178], [0.0, 5.448, -2.178], [0.0, 0.0, -2.178], [1.573, 2.724, -2.178], [3.145, 5.448, -2.178], [-4.718, 2.724, -0.286], [-3.145, 5.448, -0.286], [-1.573, 2.724, -0.286], [0.0, 5.448, -0.286], [0.0, 0.0, -0.286], [1.573, 2.724, -0.286], [3.145, 5.448, -0.286], [-6.291, 3.632, 0.286], [3.145, 3.632, 0.286], [-3.145, 3.632, 0.286], [-1.573, 6.356, 0.286], [-1.573, 0.908, 0.286], [0.0, 3.632, 0.286], [1.573, 6.356, 0.286], [-6.291, 3.632, 2.252], [3.145, 3.632, 2.252], [-3.145, 3.632, 2.252], [-1.573, 6.356, 2.252], [-1.573, 0.908, 2.252], [0.0, 3.632, 2.252], [1.573, 6.356, 2.252], [-4.718, 2.724, 2.919], [-3.145, 5.448, 2.919], [-1.573, 2.724, 2.919], [0.0, 5.448, 2.919], [0.0, 0.0, 2.919], [1.573, 2.724, 2.919], [3.145, 5.448, 2.919], [-4.717, 2.725, 4.809], [-3.144, 5.449, 4.808], [-1.572, 2.725, 4.811], [0.002, 5.447, 4.796], [0.003, 0.002, 4.801], [1.572, 2.725, 4.795], [3.146, 5.448, 4.793], [-6.294, 3.641, 5.394], [3.134, 3.638, 5.39], [-3.144, 3.632, 5.395], [-1.564, 6.356, 5.39], [-1.577, 0.902, 5.399], [0.008, 3.635, 5.407], [1.574, 6.343, 5.39], [3.117, 3.652, 7.328], [1.576, 6.325, 7.328], [-1.562, 6.364, 7.334], [-6.301, 3.642, 7.341], [0.038, 3.648, 7.349], [-1.573, 0.886, 7.343], [-3.157, 3.64, 7.346], [-4.739, 2.684, 7.954], [-3.17, 5.491, 7.954], [-1.537, 2.722, 8.0], [-7.863, 2.726, 8.027], [-0.001, 5.454, 8.078], [3.15, 5.448, 8.088], [1.578, 2.725, 8.1], [-4.728, 2.621, 9.805], [-3.234, 5.53, 9.805], [-1.55, 8.157, 9.902], [-0.032, 5.519, 9.97], [3.192, 5.474, 9.98], [1.617, 2.656, 10.004], [-3.198, 3.671, 10.075], [-1.468, 2.807, 9.966], [-1.659, 6.36, 10.461], [-6.246, 3.537, 10.469], [-1.502, 0.915, 10.519], [1.603, 6.314, 10.638], [3.103, 3.652, 10.68], [0.138, 3.748, 10.701], [-3.152, 3.658, 11.95], [1.559, 4.589, 12.128], [-2.132, 6.145, 12.421], [-5.82, 3.269, 12.435], [-1.555, 1.526, 12.536], [3.174, 2.778, 13.076], [-0.793, 4.015, 13.089], [-3.937, 1.426, 13.119], [0.751, 2.288, 14.172], [3.969, 5.031, 14.175], [-0.008, 6.377, 14.216], [-3.161, 3.665, 14.362], [1.571, 4.566, 14.986], [-2.35, 5.923, 15.128], [-5.522, 3.226, 15.126], [-1.585, 1.844, 15.164], [-3.956, 1.362, 16.073], [-0.001, 0.024, 16.077], [-0.758, 4.115, 16.076], [3.118, 2.784, 16.064], [-3.149, 3.661, 17.042], [0.776, 2.297, 17.018], [-0.005, 6.383, 17.023], [3.927, 5.03, 17.005], [1.565, 4.554, 17.954], [-2.364, 5.936, 17.964], [-1.568, 1.844, 17.984], [-5.52, 3.22, 17.968], [-3.945, 1.395, 18.886], [0.01, 0.028, 18.949], [-0.784, 4.113, 18.931], [3.124, 2.755, 18.933], [0.753, 2.289, 19.934], [-3.14, 3.669, 19.865], [3.934, 5.033, 19.819], [0.004, 6.381, 19.855]]}, "structure_relaxed_in_r2scan": {"lattice_angstrom": [[6.291, 5.448, 0.0], [-7.864, 2.724, 0.0], [-2.881, 1.164, 34.924]], "species": ["Re", "Re", "Re", "Re", "Ti", "Ti", "Ti", "Ti", "Re", "Re", "Re", "Re", "Ti", "Ti", "Ti", "N", "N", "Ti", "N", "N", "N", "N", "Ti", "N", "Ti", "Ga", "Ga", "Ga", "N", "N", "N", "N", "N", "Ga", "N", "N", "Ga", "Ga", "Ga", "Al", "Al", "Al", "Al", "Al", "Al", "Al", "N", "N", "N", "N", "N", "N", "N", "Ga", "Ga", "Ga", "Ga", "Ga", "Ga", "Ga", "N", "N", "N", "N", "N", "N", "N", "Al", "Al", "Al", "Al", "Al", "Al", "Al", "N", "N", "N", "N", "N", "N", "N", "Ga", "Ga", "Ga", "Ga", "Ga", "Ga", "Ga", "N", "N", "N", "N", "N", "N", "N", "Al", "Al", "Al", "Al", "Al", "Al", "Al", "N", "N", "N", "N", "N", "N", "N", "Ga", "Ga", "Ga", "Ga", "Ga", "Ga", "Ga", "N", "N", "N", "N", "N", "N", "N", "Al", "Al", "Al", "Al", "Al", "Al", "N", "Ti", "N", "N", "N", "N", "N", "N", "Ga", "Ti", "Ti", "Ti", "Re", "Re", "Re", "Re", "Ti", "Ti", "Ti", "Ti", "Re", "Re", "Re", "Re", "Ti", "Ti", "Ti", "Ti", "Re", "Re", "Re", "Re", "Ti", "Ti", "Ti", "Ti", "Re", "Re", "Re", "Re", "Ti", "Ti", "Ti", "Ti"], "cartesian_positions_angstrom": [[0.492, 4.78, -14.05], [-3.444, 6.116, -14.068], [-6.551, 3.337, -13.984], [-2.622, 2.065, -14.08], [5.18, 5.753, -13.18], [2.004, 2.934, -13.203], [1.405, 6.938, -13.037], [-1.86, 4.327, -13.15], [-1.256, 6.646, -12.25], [-4.202, 3.902, -12.228], [3.176, 4.706, -11.845], [-0.268, 2.656, -12.097], [0.324, 5.086, -11.026], [-2.546, 1.945, -11.021], [-0.194, 0.307, -10.465], [-3.521, 3.468, -10.051], [2.054, 6.162, -11.163], [-2.944, 5.391, -10.571], [-1.143, 6.383, -10.069], [-1.676, 0.984, -9.661], [-6.423, 3.583, -9.613], [3.377, 3.702, -9.963], [1.868, 2.54, -10.42], [0.16, 3.442, -10.033], [1.098, 7.686, -10.295], [-1.613, 0.915, -7.809], [3.179, 3.713, -7.987], [-0.02, 3.592, -8.054], [-3.113, 5.448, -7.403], [1.59, 2.777, -7.295], [-0.004, 5.393, -7.303], [-4.708, 2.731, -7.198], [-0.029, -0.042, -7.22], [-3.197, 3.59, -8.004], [3.1, 5.458, -7.232], [-1.594, 2.766, -7.288], [-1.485, 6.362, -8.012], [-6.306, 3.632, -7.728], [1.551, 6.356, -8.013], [-4.705, 2.72, -5.338], [-3.132, 5.445, -5.438], [-1.57, 2.748, -5.388], [0.001, 5.435, -5.406], [-0.014, -0.019, -5.343], [1.58, 2.75, -5.388], [3.126, 5.449, -5.361], [-6.297, 3.641, -4.811], [3.164, 3.626, -4.819], [-3.138, 3.646, -4.805], [-1.573, 6.338, -4.812], [-1.583, 0.921, -4.808], [0.006, 3.632, -4.805], [1.558, 6.352, -4.791], [-6.291, 3.632, -2.846], [3.145, 3.632, -2.846], [-3.145, 3.632, -2.846], [-1.573, 6.356, -2.846], [-1.573, 0.908, -2.846], [0.0, 3.632, -2.846], [1.573, 6.356, -2.846], [-4.718, 2.724, -2.178], [-3.145, 5.448, -2.178], [-1.573, 2.724, -2.178], [0.0, 5.448, -2.178], [0.0, 0.0, -2.178], [1.573, 2.724, -2.178], [3.145, 5.448, -2.178], [-4.718, 2.724, -0.286], [-3.145, 5.448, -0.286], [-1.573, 2.724, -0.286], [0.0, 5.448, -0.286], [0.0, 0.0, -0.286], [1.573, 2.724, -0.286], [3.145, 5.448, -0.286], [-6.291, 3.632, 0.286], [3.145, 3.632, 0.286], [-3.145, 3.632, 0.286], [-1.573, 6.356, 0.286], [-1.573, 0.908, 0.286], [0.0, 3.632, 0.286], [1.573, 6.356, 0.286], [-6.291, 3.632, 2.252], [3.145, 3.632, 2.252], [-3.145, 3.632, 2.252], [-1.573, 6.356, 2.252], [-1.573, 0.908, 2.252], [0.0, 3.632, 2.252], [1.573, 6.356, 2.252], [-4.718, 2.724, 2.919], [-3.145, 5.448, 2.919], [-1.573, 2.724, 2.919], [0.0, 5.448, 2.919], [0.0, 0.0, 2.919], [1.573, 2.724, 2.919], [3.145, 5.448, 2.919], [-4.717, 2.724, 4.819], [-3.146, 5.447, 4.818], [-1.573, 2.724, 4.82], [0.001, 5.445, 4.806], [0.0, 0.002, 4.81], [1.569, 2.725, 4.805], [3.146, 5.448, 4.803], [-6.294, 3.639, 5.385], [3.134, 3.637, 5.38], [-3.143, 3.632, 5.39], [-1.565, 6.358, 5.38], [-1.575, 0.902, 5.392], [0.005, 3.634, 5.4], [1.575, 6.345, 5.38], [3.118, 3.649, 7.333], [1.577, 6.326, 7.334], [-1.563, 6.367, 7.337], [-6.299, 3.64, 7.346], [0.026, 3.641, 7.365], [-1.569, 0.897, 7.358], [-3.145, 3.634, 7.364], [-4.735, 2.688, 7.942], [-3.165, 5.488, 7.94], [-1.544, 2.719, 7.994], [-7.858, 2.724, 8.017], [-0.0, 5.457, 8.046], [3.152, 5.446, 8.06], [1.58, 2.72, 8.071], [-4.73, 2.629, 9.813], [-3.24, 5.532, 9.811], [-1.547, 8.151, 9.92], [-0.027, 5.521, 9.957], [3.186, 5.462, 9.974], [1.611, 2.662, 9.997], [-3.203, 3.679, 10.066], [-1.481, 2.812, 10.02], [-1.652, 6.351, 10.454], [-6.252, 3.547, 10.468], [-1.502, 0.916, 10.477], [1.61, 6.323, 10.583], [3.1, 3.648, 10.623], [0.122, 3.752, 10.62], [-3.145, 3.657, 11.959], [1.532, 4.596, 12.134], [-2.115, 6.159, 12.422], [-5.778, 3.324, 12.447], [-1.57, 1.478, 12.497], [3.201, 2.821, 13.043], [-0.788, 4.015, 13.115], [-3.962, 1.419, 13.108], [0.748, 2.307, 14.151], [3.986, 5.04, 14.152], [0.014, 6.342, 14.25], [-3.153, 3.655, 14.38], [1.579, 4.557, 15.033], [-2.343, 5.918, 15.118], [-5.51, 3.216, 15.115], [-1.587, 1.848, 15.161], [-3.94, 1.358, 16.091], [-0.005, 0.031, 16.06], [-0.756, 4.102, 16.091], [3.133, 2.779, 16.049], [-3.158, 3.656, 17.067], [0.782, 2.288, 17.024], [-0.0, 6.376, 17.035], [3.939, 5.02, 17.028], [1.574, 4.553, 17.974], [-2.349, 5.929, 17.973], [-1.576, 1.839, 17.998], [-5.514, 3.198, 17.97], [-3.945, 1.372, 18.959], [-0.006, 0.015, 18.948], [-0.784, 4.099, 18.97], [3.136, 2.754, 18.935], [0.77, 2.278, 19.87], [-3.153, 3.649, 19.877], [3.923, 5.021, 19.869], [-0.013, 6.383, 19.892]]}}, {"contact_face": "(111)", "contact_strains_percent": [-5.2, -5.2], "area_angstrom2": 60.0, "formula": "Al28Ga28N64Re24Ti30", "electron_barrier_eV": 1.68, "hole_barrier_eV": 2.5, "interface_energy_J_per_m2": 1.19, "rough_electron_barrier_at_the_opposite_face_eV": 1.25, "depth_of_the_deepest_atom_whose_bonding_differs_from_the_bulks_angstrom": 5.2, "k_mesh": [4, 4, 1], "largest_force_eV_per_angstrom": 0.151, "relaxation_settled": false, "thickest_mixed_layer_angstrom": 2.3, "contact_atoms": 54, "contact_atoms_over_3.6_angstrom_from_the_semiconductors": 26, "structure_from_the_learned_potential": {"lattice_angstrom": [[6.291, 5.448, 0.0], [-7.864, 2.724, 0.0], [-0.765, -1.918, 34.835]], "species": ["Re", "Re", "Re", "Re", "Ti", "Ti", "Ti", "Ti", "Re", "Re", "Re", "Re", "Ti", "N", "N", "N", "Ti", "Ti", "N", "N", "N", "Ti", "Ti", "N", "Ti", "N", "Ga", "Ga", "N", "N", "N", "N", "N", "N", "Ga", "Ga", "Ga", "Ga", "Ga", "Al", "Al", "Al", "Al", "Al", "Al", "Al", "N", "N", "N", "N", "N", "N", "N", "Ga", "Ga", "Ga", "Ga", "Ga", "Ga", "Ga", "N", "N", "N", "N", "N", "N", "N", "Al", "Al", "Al", "Al", "Al", "Al", "Al", "N", "N", "N", "N", "N", "N", "N", "Ga", "Ga", "Ga", "Ga", "Ga", "Ga", "Ga", "N", "N", "N", "N", "N", "N", "N", "Al", "Al", "Al", "Al", "Al", "Al", "Al", "N", "N", "N", "N", "N", "N", "N", "Ga", "Ga", "Ga", "Ga", "Ga", "Ga", "Ga", "N", "N", "N", "N", "N", "N", "N", "Al", "Al", "Al", "Al", "Al", "Al", "Al", "N", "N", "N", "N", "N", "N", "N", "Ti", "Ti", "Ti", "Ti", "N", "Re", "Re", "Re", "Re", "Ti", "Ti", "Ti", "Ti", "Re", "Re", "Re", "Re", "Ti", "Ti", "Ti", "Ti", "Re", "Re", "Re", "Re", "Ti", "Ti", "Ti", "Ti", "Re", "Re", "Re", "Re", "Ti", "Ti", "Ti", "Ti"], "cartesian_positions_angstrom": [[3.122, 4.137, -14.001], [-0.013, 1.468, -13.99], [-0.79, 5.559, -13.927], [-3.929, 2.778, -13.88], [1.562, 5.946, -13.098], [2.374, 1.889, -13.06], [5.461, 4.636, -13.149], [-1.528, 3.271, -13.015], [-6.505, 2.411, -12.26], [-3.116, 5.089, -12.013], [-2.374, 0.919, -11.895], [0.135, 1.972, -11.363], [2.383, 3.95, -10.994], [4.344, 4.345, -11.369], [2.026, 5.868, -11.051], [-5.031, 4.619, -11.028], [-4.4, 2.506, -10.955], [-0.096, 5.504, -10.874], [-0.03, 7.42, -10.249], [0.332, 3.621, -10.05], [-1.937, 5.376, -9.962], [-1.741, 3.219, -10.177], [-2.034, 7.619, -10.263], [-1.305, 1.22, -9.946], [-3.8, 4.892, -9.518], [-3.532, 2.969, -9.226], [0.109, 3.616, -8.043], [-1.598, 0.97, -7.986], [-1.659, 8.073, -7.374], [1.585, 2.667, -7.297], [-1.451, 2.742, -7.24], [-3.269, 5.381, -7.303], [0.043, 5.449, -7.353], [3.06, 5.626, -7.313], [-6.25, 3.501, -7.869], [-1.634, 6.176, -7.896], [-3.259, 3.415, -7.367], [1.503, 6.691, -7.826], [2.963, 3.87, -8.118], [-4.732, 2.713, -5.267], [-3.182, 5.477, -5.387], [-1.491, 2.71, -5.341], [-0.003, 5.429, -5.401], [-0.028, -0.031, -5.413], [1.585, 2.727, -5.4], [3.137, 5.474, -5.396], [-6.313, 3.619, -4.86], [3.134, 3.658, -4.835], [-3.122, 3.632, -4.847], [-1.58, 6.338, -4.859], [-1.568, 0.895, -4.832], [0.034, 3.64, -4.811], [1.553, 6.35, -4.833], [-6.291, 3.632, -2.846], [3.145, 3.632, -2.846], [-3.145, 3.632, -2.846], [-1.573, 6.356, -2.846], [-1.573, 0.908, -2.846], [0.0, 3.632, -2.846], [1.573, 6.356, -2.846], [-4.718, 2.724, -2.178], [-3.145, 5.448, -2.178], [-1.573, 2.724, -2.178], [0.0, 5.448, -2.178], [0.0, 0.0, -2.178], [1.573, 2.724, -2.178], [3.145, 5.448, -2.178], [-4.718, 2.724, -0.286], [-3.145, 5.448, -0.286], [-1.573, 2.724, -0.286], [0.0, 5.448, -0.286], [0.0, 0.0, -0.286], [1.573, 2.724, -0.286], [3.145, 5.448, -0.286], [-6.291, 3.632, 0.286], [3.145, 3.632, 0.286], [-3.145, 3.632, 0.286], [-1.573, 6.356, 0.286], [-1.573, 0.908, 0.286], [0.0, 3.632, 0.286], [1.573, 6.356, 0.286], [-6.291, 3.632, 2.252], [3.145, 3.632, 2.252], [-3.145, 3.632, 2.252], [-1.573, 6.356, 2.252], [-1.573, 0.908, 2.252], [0.0, 3.632, 2.252], [1.573, 6.356, 2.252], [-4.718, 2.724, 2.919], [-3.145, 5.448, 2.919], [-1.573, 2.724, 2.919], [0.0, 5.448, 2.919], [0.0, 0.0, 2.919], [1.573, 2.724, 2.919], [3.145, 5.448, 2.919], [-4.718, 2.721, 4.808], [-3.142, 5.449, 4.812], [-1.571, 2.72, 4.802], [0.003, 5.454, 4.807], [0.006, 0.001, 4.803], [1.572, 2.726, 4.799], [3.139, 5.449, 4.807], [-6.288, 3.639, 5.4], [3.137, 3.631, 5.385], [-3.143, 3.623, 5.383], [-1.568, 6.364, 5.397], [-1.57, 0.9, 5.385], [-0.001, 3.635, 5.389], [1.569, 6.357, 5.414], [-0.009, 3.647, 7.33], [-1.564, 0.881, 7.325], [3.128, 3.635, 7.328], [-3.144, 3.607, 7.327], [-6.276, 3.653, 7.349], [-1.56, 6.376, 7.351], [1.559, 6.359, 7.384], [-3.151, 5.441, 7.938], [-1.554, 2.692, 8.0], [3.152, 5.438, 8.022], [0.026, 0.032, 8.052], [1.549, 2.748, 8.058], [-4.72, 2.74, 8.05], [-0.024, 5.437, 8.063], [-3.145, 5.392, 9.771], [-1.553, 2.593, 9.846], [1.499, 2.805, 9.925], [0.099, 0.09, 9.929], [3.126, 5.412, 9.898], [-4.677, 2.749, 9.948], [-0.074, 5.471, 9.962], [-1.666, 6.422, 10.433], [1.554, 6.348, 10.404], [-3.046, 3.62, 10.425], [3.193, 3.576, 10.527], [-1.606, 0.825, 10.591], [-6.201, 3.715, 10.645], [-0.089, 3.662, 10.676], [5.015, 4.372, 11.925], [-1.948, 3.744, 12.149], [2.692, 2.269, 12.225], [1.62, 6.319, 12.364], [-0.424, 0.292, 13.042], [0.714, 4.02, 13.034], [-2.233, 1.295, 13.112], [-6.291, 2.742, 13.179], [-3.137, 5.356, 13.603], [-0.708, 5.845, 14.184], [0.062, 1.927, 14.184], [3.072, 4.523, 14.227], [-3.915, 3.084, 14.237], [5.546, 5.01, 15.01], [1.591, 6.337, 15.117], [2.367, 2.242, 15.129], [-1.554, 3.587, 15.135], [-3.127, 5.421, 16.197], [0.798, 4.068, 16.102], [-6.277, 2.714, 16.082], [-2.32, 1.331, 16.09], [-0.758, 5.894, 17.028], [3.161, 4.528, 17.039], [-3.913, 3.13, 17.065], [0.02, 1.8, 17.027], [2.367, 2.244, 18.0], [-1.55, 3.599, 18.0], [5.524, 4.992, 17.984], [1.599, 6.334, 17.997], [-3.141, 5.431, 18.936], [0.809, 4.064, 18.946], [-6.271, 2.705, 18.949], [-2.333, 1.332, 18.986], [0.016, 1.814, 19.908], [-3.897, 3.13, 19.933], [3.141, 4.531, 19.917], [-0.766, 5.884, 19.826]]}, "structure_relaxed_in_r2scan": {"lattice_angstrom": [[6.291, 5.448, 0.0], [-7.864, 2.724, 0.0], [-0.544, -1.498, 34.95]], "species": ["Re", "Re", "Re", "Re", "Ti", "Ti", "Ti", "Ti", "Re", "Re", "Re", "Re", "Ti", "N", "N", "N", "Ti", "Ti", "N", "N", "N", "Ti", "Ti", "N", "Ti", "N", "Ga", "Ga", "N", "N", "N", "N", "N", "N", "Ga", "Ga", "Ga", "Ga", "Ga", "Al", "Al", "Al", "Al", "Al", "Al", "Al", "N", "N", "N", "N", "N", "N", "N", "Ga", "Ga", "Ga", "Ga", "Ga", "Ga", "Ga", "N", "N", "N", "N", "N", "N", "N", "Al", "Al", "Al", "Al", "Al", "Al", "Al", "N", "N", "N", "N", "N", "N", "N", "Ga", "Ga", "Ga", "Ga", "Ga", "Ga", "Ga", "N", "N", "N", "N", "N", "N", "N", "Al", "Al", "Al", "Al", "Al", "Al", "Al", "N", "N", "N", "N", "N", "N", "N", "Ga", "Ga", "Ga", "Ga", "Ga", "Ga", "Ga", "N", "N", "N", "N", "N", "N", "N", "Al", "Al", "Al", "Al", "Al", "Al", "Al", "N", "N", "N", "N", "N", "N", "N", "Ti", "Ti", "Ti", "Ti", "N", "Re", "Re", "Re", "Re", "Ti", "Ti", "Ti", "Ti", "Re", "Re", "Re", "Re", "Ti", "Ti", "Ti", "Ti", "Re", "Re", "Re", "Re", "Ti", "Ti", "Ti", "Ti", "Re", "Re", "Re", "Re", "Ti", "Ti", "Ti", "Ti"], "cartesian_positions_angstrom": [[2.936, 3.738, -13.904], [-0.287, 1.063, -14.097], [-1.053, 5.134, -14.05], [-4.196, 2.379, -14.008], [1.254, 5.55, -13.171], [2.063, 1.45, -13.131], [5.282, 4.251, -13.287], [-1.806, 2.842, -13.087], [-6.737, 1.964, -12.371], [-3.325, 4.584, -12.09], [-2.626, 0.556, -12.01], [-0.179, 1.575, -11.432], [1.987, 3.552, -11.055], [3.801, 3.898, -11.944], [1.735, 5.447, -11.111], [-5.268, 4.192, -11.154], [-4.684, 2.033, -11.057], [-0.527, 4.986, -11.054], [-0.518, 6.875, -10.435], [0.03, 3.262, -10.077], [-2.408, 4.834, -10.225], [-2.057, 2.725, -10.188], [-2.471, 6.97, -10.456], [-1.523, 0.691, -10.04], [-4.225, 4.386, -9.597], [-3.852, 2.426, -9.191], [-0.028, 3.651, -8.057], [-1.569, 0.84, -8.022], [-1.546, 8.226, -7.269], [1.467, 2.858, -7.208], [-1.584, 2.704, -7.321], [-3.284, 5.287, -7.31], [0.006, 5.543, -7.432], [3.132, 5.456, -7.313], [-6.342, 3.803, -8.052], [-1.676, 6.393, -8.03], [-3.434, 3.318, -7.367], [1.636, 6.531, -7.917], [3.022, 3.677, -8.101], [-4.712, 2.701, -5.282], [-3.173, 5.449, -5.408], [-1.525, 2.71, -5.394], [-0.016, 5.454, -5.458], [0.005, 0.018, -5.402], [1.561, 2.757, -5.38], [3.148, 5.438, -5.406], [-6.278, 3.64, -4.804], [3.146, 3.636, -4.8], [-3.118, 3.627, -4.783], [-1.583, 6.362, -4.85], [-1.576, 0.909, -4.812], [-0.008, 3.659, -4.804], [1.557, 6.33, -4.813], [-6.291, 3.632, -2.846], [3.145, 3.632, -2.846], [-3.145, 3.632, -2.846], [-1.573, 6.356, -2.846], [-1.573, 0.908, -2.846], [0.0, 3.632, -2.846], [1.573, 6.356, -2.846], [-4.718, 2.724, -2.178], [-3.145, 5.448, -2.178], [-1.573, 2.724, -2.178], [0.0, 5.448, -2.178], [0.0, 0.0, -2.178], [1.573, 2.724, -2.178], [3.145, 5.448, -2.178], [-4.718, 2.724, -0.286], [-3.145, 5.448, -0.286], [-1.573, 2.724, -0.286], [0.0, 5.448, -0.286], [0.0, 0.0, -0.286], [1.573, 2.724, -0.286], [3.145, 5.448, -0.286], [-6.291, 3.632, 0.286], [3.145, 3.632, 0.286], [-3.145, 3.632, 0.286], [-1.573, 6.356, 0.286], [-1.573, 0.908, 0.286], [0.0, 3.632, 0.286], [1.573, 6.356, 0.286], [-6.291, 3.632, 2.252], [3.145, 3.632, 2.252], [-3.145, 3.632, 2.252], [-1.573, 6.356, 2.252], [-1.573, 0.908, 2.252], [0.0, 3.632, 2.252], [1.573, 6.356, 2.252], [-4.718, 2.724, 2.919], [-3.145, 5.448, 2.919], [-1.573, 2.724, 2.919], [0.0, 5.448, 2.919], [0.0, 0.0, 2.919], [1.573, 2.724, 2.919], [3.145, 5.448, 2.919], [-4.718, 2.721, 4.816], [-3.144, 5.447, 4.82], [-1.571, 2.719, 4.812], [0.0, 5.453, 4.814], [0.004, 0.001, 4.814], [1.571, 2.726, 4.807], [3.138, 5.449, 4.818], [-6.286, 3.64, 5.386], [3.138, 3.63, 5.378], [-3.142, 3.622, 5.379], [-1.568, 6.361, 5.387], [-1.572, 0.902, 5.381], [0.0, 3.636, 5.383], [1.566, 6.358, 5.405], [-0.007, 3.646, 7.34], [-1.564, 0.885, 7.342], [3.127, 3.63, 7.337], [-3.138, 3.606, 7.34], [-6.273, 3.652, 7.349], [-1.562, 6.371, 7.356], [1.552, 6.359, 7.389], [-3.151, 5.439, 7.93], [-1.551, 2.7, 7.992], [3.142, 5.436, 7.993], [0.031, 0.023, 8.01], [1.55, 2.742, 8.041], [-4.717, 2.74, 8.031], [-0.024, 5.437, 8.052], [-3.142, 5.392, 9.79], [-1.546, 2.604, 9.87], [1.498, 2.794, 9.934], [0.084, 0.076, 9.91], [3.126, 5.416, 9.888], [-4.681, 2.755, 9.954], [-0.082, 5.471, 9.982], [-1.67, 6.426, 10.42], [1.553, 6.355, 10.399], [-3.054, 3.618, 10.412], [3.189, 3.574, 10.49], [-1.588, 0.819, 10.475], [-6.219, 3.701, 10.607], [-0.066, 3.667, 10.664], [4.933, 4.407, 11.92], [-1.98, 3.785, 12.19], [2.708, 2.243, 12.225], [1.592, 6.345, 12.365], [-0.506, 0.325, 13.072], [0.694, 4.029, 13.006], [-2.311, 1.316, 13.228], [-6.359, 2.752, 13.151], [-3.174, 5.392, 13.609], [-0.743, 5.835, 14.183], [0.02, 1.961, 14.185], [3.002, 4.514, 14.228], [-3.996, 3.096, 14.213], [5.501, 5.018, 15.012], [1.543, 6.351, 15.121], [2.318, 2.249, 15.139], [-1.612, 3.605, 15.136], [-3.183, 5.43, 16.21], [0.752, 4.08, 16.12], [-6.328, 2.72, 16.093], [-2.36, 1.348, 16.085], [-0.814, 5.911, 17.02], [3.119, 4.548, 17.041], [-3.956, 3.154, 17.056], [-0.024, 1.817, 17.052], [2.324, 2.256, 18.03], [-1.574, 3.615, 18.022], [5.488, 5.011, 17.993], [1.558, 6.35, 18.001], [-3.174, 5.437, 18.938], [0.773, 4.063, 18.988], [-6.307, 2.734, 18.979], [-2.371, 1.358, 18.989], [-0.015, 1.814, 19.962], [-3.947, 3.138, 19.923], [3.106, 4.544, 19.908], [-0.789, 5.911, 19.825]]}}], "notes_on_the_results": {"notes": ["in cells 1 and 2 one or more of the contact's atoms have at least four N neighbours, as in their nitride, which the mixed layer's thickness can miss; the barrier is that of this reacted interface", "in cells 1 and 2 the two interfaces together hold much more N than the semiconductor's formula gives, as the search could add and remove atoms; a real contact with less N to draw on could have another barrier", "the relaxation of cell 2 stopped before it had settled, so those values aren't a fully relaxed interface's", "in all of its cells the two crystals have mixed, so the interface isn't abrupt: the barrier there is that of the mixed layer found, and not of the contact's own crystal and face, and the interface energy includes the heat of that reaction, as far as this thin cell and short search let it go", "the search could add or remove atoms at the chemical potentials given, as if from a reservoir, and the interface energy includes what that gained; had the two crystals been their only source, with pure elements left over or the alloy's proportions shifted, the same cells would give 2.03 J/m², or less if those elements reacted in turn"]}, "run_times": ["structure search with the learned potential PET-MAD, 2 runs (173 to 174 atoms): 586 to 596 s each on 16 vCPUs (Intel Xeon).", "r²SCAN relaxation in our DFT code, 2 runs (173 to 174 atoms): 435 to 911 s each on 16 vCPUs (Intel Xeon).", "r²SCAN single point in our DFT code (173 atoms): 1,708 s on 16 vCPUs (Intel Xeon).", "r²SCAN single point in our DFT code (174 atoms): 254 s on 16 vCPUs (Intel Xeon)."]}